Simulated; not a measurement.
{"formula": "Mg14GaBi", "space_group": "Amm2", "property": "Bader charges", "method": {"name": "r²SCAN, with Bader's analysis of the density", "program": "our DFT code", "known_error": "In our tests on over 100 crystals, our DFT code's and VASP's mean charges of an element differed by 0.01 e in the median, and by about 0.3 e at most, in perchlorates, where our DFT code's match a calculation with all the electrons."}, "notes": ["A Bader charge is not an oxidation state: in a salt it's usually smaller, and in an alloy it also counts how the atoms share the space.", "Our own script averages the atoms' charges, and gives any maximum of the density on a bond between two like atoms of a non-metal or metalloid to those atoms.", "Electrons between the atoms, as in an electride, count as an atom's unless the density has a maximum there.", "The values leave out spin–orbit coupling."], "caution": "Some of these results are doubtful; see the notes after them.", "structure": {"cell": {"a": 10.288, "b": 6.432, "c": 10.945}, "sites": [["Mg", "2a", 0, 0, 0], ["Mg", "2a", 0, 0, 0.4989], ["Mg", "4c", 0.2449, 0, 0.6703], ["Mg", "4c", 0.2532, 0, 0.1678], ["Mg", "4d", 0, 0.2486, 0.2506], ["Mg", "4e", 0.5, 0.2489, 0.7507], ["Mg", "8f", 0.252, 0.2439, 0.9183], ["Ga", "2b", 0.5, 0, 0.0049], ["Bi", "2b", 0.5, 0, 0.503]], "relaxed_in": "r²SCAN", "starting_structure": "a calculated one from the Alexandria database"}, "values": {"mean_charges_e": {"Mg": null, "Ga": -1.75, "Bi": -2.19}, "mean_basin_volumes_Å3": {"Mg": 16.8, "Ga": 37.5, "Bi": 47.7}, "electrons_outside_the_atoms_per_formula_unit": null}, "ground_state": {"method": "r²SCAN", "program": "our DFT code", "energy_above_hull_meV_per_atom": 67, "magnetic_order": "none"}, "notes_on_the_results": {"notes": ["The density has maxima away from the nuclei, whose 4.21 electrons per formula unit belong to no atom.", "Some are so faint that a small change of the density could remove them. Mg has +0.58 e with them and about +0.28 without, so its charge is not settled.", "The basins leave out 12% of the cell, where the density is under 0.001 electrons per bohr³ or belongs to no atom.", "The remaining notes are on the crystal's structure and ground state.", "Another structure of this formula, one from the Materials Project in space group P-6m2, lies 12 meV per atom below the crystal."]}, "run_times": {"this_property": ["Our DFT code, r²SCAN single point with Bader charges (16 atoms, 576 k-points): 46 s on 16 vCPUs (AMD EPYC)."]}}